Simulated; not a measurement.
{"material": "amorphous Nb₀.₉Si₀.₁O₂.₄₅ on monolayer MoS₂", "family": "amorphous insulators on monolayer channels", "design": {"channel": "MoS2", "host": "Nb", "guest": "Si", "share": 0.1, "nitrogen": 0}, "what": "one periodic stack of amorphous Nb₀.₉Si₀.₁O₂.₄₅ and monolayer MoS₂, with two interfaces", "formula": "Mo12Nb28H8O80S24Si3", "method": "A stack is periodic, with one perfect trigonal prismatic sheet of 12 formula units between the two faces of a film of the insulator. The film was melted and quenched alone by the learned potential PET-MAD, with every mass set to 25 u, and four hydrogens on each face, which extra anions balance (two H₂O in an oxide). Restraints kept it within 21 Å, the anions apart, and each hydrogen on an anion near its face. That potential, with D3's dispersion, laid the sheet on the film and set the stack's height. Then r²SCAN+rVV10 relaxed its atoms for up to about eight steps at Γ, and r²SCAN at one other k-point lined up the sheet and the film's middle by the potentials at their atoms. The insulator's edges are medians over 6 cells of the glass alone, which PET-MAD quenched and r²SCAN relaxed. They are from PBE0 with 1/ε∞ of exact exchange, in one snapshot of PET-MAD's zero-point and 300 K vibrations. The sheet is cut from the 2H crystal, as r²SCAN+rVV10 relaxes that. Its edges are the free sheet's in HSE06, each moved as spin–orbit coupling moves r²SCAN's. The code is our DFT code, but for the crystal, the spin–orbit shifts and the glass's ε∞, which are VASP's.", "check_against_measurements": {"summary": "This method failed its check, against 20 barriers for holes by photoemission on MoS₂ and WS₂ of one or more layers. A change of insulator was 1.31 eV off (root mean square), where 0.5 was allowed and predicting no change gives 1.28. The values were 1.0 eV off, and the worst, one each of TiO₂ and ZnO, 2.5 eV. Three changes of channel on silica were 0.95 eV off, against 0.57. Six conduction edges by internal photoemission were from 0.4 eV too low to 1.4 eV too high. These figures are from before hydrogen was tethered to the anions in the melt. The channel's gap, which the barrier for electrons subtracts, is unchecked, as are the density, the permittivity and the bonds.", "properties": {}}, "caveats": ["The barriers rest on the dipoles of the film's faces, which the potential and the assumed amount of hydrogen set, and the standard errors leave that out. The potential feels no long-range field, and nothing keeps a film unpolarised. So a stack's barriers are for the film's middle, between faces whose own can differ by 2 eV. An insulator that is grown on a sheet may meet it quite differently, and its screening of the sheet's gap isn't included.", "A stack has a gap if r²SCAN gives it over 0.3 eV at its one k-point. The others are averaged in, and the mean is unsound if they are the majority.", "By our own rule, a cell is partly crystallised if its cations' strongest Bragg peak is over half a perfect crystal's. Glassy ones have 0.15 to 0.4 of it, and some lie between.", "The hybrid's gaps of these glasses can miss those of real films by about 2 eV either way. Silica's is 9.9 eV against a measured 8.9 (Afanas'ev and Stesmans, 2000).", "The quick quench leaves defects in some films, such as molecules of water, or silicon with under four anions."], "this_stack": {"electron_barrier_ev": 0.733, "hole_barrier_ev": 2.398, "r2scan_gap_at_one_k_point_ev": 1.955}, "mean_of_all_stacks": {"electron_barrier_ev": 0.365, "hole_barrier_ev": 2.767, "percent_with_a_gap": 100.0}, "partly_crystallised": false, "strongest_bragg_peak_of_the_cations": 0.301, "closest_pair_across_without_hydrogen": {"atoms": "S–O", "angstrom": 3.07}, "hydrogens_on_no_anion": 0, "oxygens_with_two_or_more_hydrogens": 1, "silicons_with_under_four_anions": 0, "quench_ps": 14.4, "structure_from_learned_potential": {"lattice_angstrom": [[11.0, 0.0, 0.0], [-5.5, 9.526, 0.0], [0.0, 0.0, 27.345]], "sites_fractional": [["Mo", 0.1614, 0.6593, 0.0531], ["S", 0.8262, 0.3248, 0.9969], ["S", 0.826, 0.3254, 0.1105], ["Mo", 0.3253, 0.9911, 0.0539], ["S", 0.9926, 0.6587, 0.9968], ["S", 0.9936, 0.6587, 0.1087], ["Mo", 0.1598, 0.159, 0.0537], ["S", 0.8251, 0.8253, 0.9969], ["S", 0.8262, 0.8259, 0.1107], ["Mo", 0.3264, 0.4924, 0.0538], ["S", 0.9931, 0.1589, 0.9969], ["S", 0.9937, 0.1591, 0.1105], ["Mo", 0.4913, 0.8246, 0.0536], ["S", 0.1601, 0.4918, 0.9967], ["S", 0.1601, 0.4932, 0.1104], ["Mo", 0.492, 0.325, 0.0541], ["S", 0.1601, 0.9928, 0.9968], ["S", 0.1591, 0.9924, 0.1106], ["Mo", 0.6587, 0.6595, 0.0541], ["S", 0.3263, 0.3257, 0.9971], ["S", 0.3255, 0.3258, 0.1108], ["Mo", 0.826, 0.992, 0.0538], ["S", 0.4926, 0.6587, 0.997], ["S", 0.4922, 0.6593, 0.1108], ["Mo", 0.659, 0.1583, 0.0538], ["S", 0.3266, 0.8265, 0.9966], ["S", 0.3256, 0.8251, 0.1105], ["Mo", 0.8253, 0.4909, 0.0534], ["S", 0.492, 0.1582, 0.9973], ["S", 0.4922, 0.1582, 0.1108], ["Mo", 0.9927, 0.8264, 0.0534], ["S", 0.6585, 0.4931, 0.9977], ["S", 0.6596, 0.4927, 0.1106], ["Mo", 0.9933, 0.3256, 0.0538], ["S", 0.6591, 0.9919, 0.9969], ["S", 0.6576, 0.9907, 0.1101], ["O", 0.057, 0.6647, 0.4537], ["Nb", 0.6979, 0.3016, 0.496], ["O", 0.406, 0.4411, 0.5115], ["O", 0.82, 0.9035, 0.3496], ["Nb", 0.2204, 0.6883, 0.7152], ["O", 0.544, 0.1794, 0.6399], ["O", 0.537, 0.4624, 0.8514], ["O", 0.2664, 0.7214, 0.3855], ["O", 0.689, 0.913, 0.4356], ["Nb", 0.0565, 0.6326, 0.3888], ["Nb", 0.8552, 0.5666, 0.7292], ["Nb", 0.0739, 0.8693, 0.6947], ["O", 0.0695, 0.6484, 0.3118], ["Nb", 0.4634, 0.5216, 0.5776], ["O", 0.247, 0.9624, 0.6571], ["O", 0.2529, 0.2843, 0.7567], ["O", 0.8621, 0.8975, 0.5465], ["Nb", 0.6555, 0.7206, 0.3044], ["O", 0.1475, 0.3851, 0.4575], ["O", 0.2534, 0.2234, 0.4637], ["O", 0.0136, 0.7228, 0.2177], ["O", 0.4778, 0.5398, 0.6505], ["Nb", 0.6266, 0.6445, 0.6908], ["O", 0.4319, 0.6317, 0.4408], ["O", 0.4879, 0.2781, 0.7908], ["O", 0.9806, 0.0773, 0.2664], ["O", 0.097, 0.0868, 0.362], ["O", 0.0309, 0.4954, 0.5858], ["O", 0.7207, 0.2523, 0.8122], ["O", 0.8378, 0.5268, 0.3792], ["Si", 0.1851, 0.2078, 0.7056], ["Si", 0.8178, 0.0325, 0.2568], ["O", 0.2523, 0.0785, 0.5606], ["O", 0.4949, 0.583, 0.2712], ["Nb", 0.0426, 0.5908, 0.5282], ["O", 0.1558, 0.9641, 0.2791], ["Nb", 0.8461, 0.7537, 0.5837], ["Nb", 0.9524, 0.9074, 0.3951], ["O", 0.8923, 0.1563, 0.3942], ["O", 0.238, 0.4028, 0.5891], ["O", 0.5996, 0.5444, 0.3456], ["Nb", 0.0189, 0.7642, 0.2829], ["O", 0.8109, 0.1089, 0.207], ["O", 0.9075, 0.1624, 0.4967], ["O", 0.9366, 0.6723, 0.546], ["O", 0.2394, 0.6156, 0.7727], ["O", 0.6737, 0.3474, 0.8992], ["O", 0.7834, 0.7246, 0.4207], ["O", 0.2245, 0.3254, 0.2779], ["O", 0.7528, 0.0783, 0.3024], ["O", 0.7345, 0.2212, 0.4449], ["O", 0.992, 0.825, 0.6298], ["O", 0.4526, 0.6849, 0.5696], ["O", 0.913, 0.2246, 0.6084], ["O", 0.1783, 0.8303, 0.7415], ["Nb", 0.7282, 0.1812, 0.625], ["O", 0.1871, 0.5484, 0.6688], ["O", 0.3102, 0.2248, 0.6686], ["O", 0.7191, 0.8615, 0.254], ["O", 0.8792, 0.7484, 0.7283], ["O", 0.8318, 0.7131, 0.2941], ["O", 0.6421, 0.9435, 0.5315], ["O", 0.1008, 0.2736, 0.6793], ["O", 0.7884, 0.5304, 0.7971], ["O", 0.6117, 0.7993, 0.7141], ["O", 0.9337, 0.4359, 0.7539], ["O", 0.5428, 0.9872, 0.3803], ["O", 0.404, 0.8437, 0.2464], ["Si", 0.5687, 0.9135, 0.6971], ["O", 0.3674, 0.2389, 0.3175], ["O", 0.4421, 0.3217, 0.5825], ["Nb", 0.3922, 0.4185, 0.3162], ["Nb", 0.4151, 0.4088, 0.7949], ["O", 0.0142, 0.4447, 0.3907], ["O", 0.021, 0.6429, 0.6887], ["Nb", 0.3647, 0.1296, 0.6237], ["Nb", 0.6489, 0.3736, 0.8315], ["O", 0.7943, 0.2807, 0.6831], ["O", 0.3983, 0.8232, 0.6919], ["O", 0.4177, 0.9589, 0.5773], ["Nb", 0.9606, 0.3074, 0.4407], ["Nb", 0.1559, 0.1297, 0.2989], ["O", 0.0851, 0.0386, 0.7134], ["O", 0.6176, 0.0369, 0.7368], ["O", 0.9642, 0.9683, 0.457], ["O", 0.7147, 0.4702, 0.4742], ["O", 0.426, 0.8754, 0.4697], ["O", 0.6981, 0.5014, 0.6917], ["O", 0.7414, 0.7553, 0.6412], ["Nb", 0.8, 0.9759, 0.4941], ["Nb", 0.4361, 0.8404, 0.5398], ["O", 0.4949, 0.1969, 0.495], ["Nb", 0.7866, 0.2102, 0.7533], ["Nb", 0.355, 0.2283, 0.5188], ["Nb", 0.7188, 0.0111, 0.368], ["Nb", 0.6965, 0.538, 0.409], ["Nb", 0.34, 0.4252, 0.4408], ["O", 0.6443, 0.9897, 0.6451], ["O", 0.6567, 0.5987, 0.5668], ["Nb", 0.4425, 0.7959, 0.4124], ["O", 0.0397, 0.8106, 0.371], ["O", 0.5259, 0.5485, 0.7538], ["O", 0.2986, 0.4725, 0.8309], ["O", 0.3027, 0.4366, 0.3702], ["Nb", 0.0965, 0.3867, 0.626], ["O", 0.4926, 0.405, 0.4216], ["O", 0.5645, 0.7869, 0.3483], ["O", 0.9077, 0.1622, 0.7675], ["O", 0.2344, 0.7, 0.53], ["O", 0.926, 0.4154, 0.4932], ["O", 0.7146, 0.2585, 0.5623], ["H", 0.0222, 0.7004, 0.1841], ["H", 0.4037, 0.756, 0.2458], ["H", 0.7178, 0.0891, 0.1987], ["H", 0.4161, 0.8697, 0.2804], ["H", 0.6393, 0.3876, 0.923], ["H", 0.336, 0.5198, 0.8615], ["H", 0.2598, 0.5565, 0.7966], ["H", 0.9748, 0.4592, 0.7861]]}, "structure_after_r2scan": {"lattice_angstrom": [[11.0, 0.0, 0.0], [-5.5, 9.526, 0.0], [0.0, 0.0, 27.345]], "sites_fractional": [["Mo", 0.1489, 0.622, 0.0574], ["S", 0.8146, 0.2881, 0.0005], ["S", 0.8146, 0.2894, 0.1147], ["Mo", 0.3144, 0.9552, 0.0579], ["S", 0.9813, 0.6222, 0.0005], ["S", 0.9816, 0.6207, 0.1138], ["Mo", 0.148, 0.1221, 0.0579], ["S", 0.8146, 0.7894, 0.001], ["S", 0.8152, 0.7893, 0.1154], ["Mo", 0.3149, 0.4554, 0.058], ["S", 0.9812, 0.1219, 0.0009], ["S", 0.9821, 0.1225, 0.1151], ["Mo", 0.481, 0.7887, 0.0578], ["S", 0.1484, 0.4548, 0.0006], ["S", 0.1482, 0.4556, 0.1149], ["Mo", 0.4808, 0.2884, 0.0582], ["S", 0.1478, 0.9554, 0.0008], ["S", 0.1479, 0.9555, 0.1151], ["Mo", 0.6482, 0.6231, 0.0582], ["S", 0.3148, 0.2887, 0.0009], ["S", 0.3144, 0.2886, 0.1152], ["Mo", 0.8148, 0.9557, 0.0582], ["S", 0.4814, 0.6223, 0.0009], ["S", 0.4812, 0.6225, 0.1152], ["Mo", 0.648, 0.1222, 0.0579], ["S", 0.3151, 0.7892, 0.0005], ["S", 0.3142, 0.7884, 0.1149], ["Mo", 0.8141, 0.4545, 0.0574], ["S", 0.4811, 0.1221, 0.0009], ["S", 0.481, 0.1216, 0.1151], ["Mo", 0.9812, 0.7891, 0.0579], ["S", 0.6469, 0.4559, 0.0014], ["S", 0.6483, 0.4556, 0.115], ["Mo", 0.9813, 0.2887, 0.0579], ["S", 0.6483, 0.9556, 0.0009], ["S", 0.647, 0.9547, 0.1149], ["O", 0.0587, 0.6777, 0.4537], ["Nb", 0.6984, 0.3123, 0.492], ["O", 0.415, 0.4581, 0.5083], ["O", 0.8215, 0.9226, 0.3504], ["Nb", 0.2209, 0.6801, 0.711], ["O", 0.56, 0.1996, 0.638], ["O", 0.5293, 0.4554, 0.8514], ["O", 0.2704, 0.7375, 0.3865], ["O", 0.6973, 0.9318, 0.4375], ["Nb", 0.0612, 0.6495, 0.3883], ["Nb", 0.8668, 0.5864, 0.733], ["Nb", 0.0977, 0.8809, 0.6941], ["O", 0.0767, 0.6696, 0.3111], ["Nb", 0.4643, 0.5359, 0.5745], ["O", 0.2649, 0.9777, 0.6553], ["O", 0.2569, 0.304, 0.751], ["O", 0.8706, 0.9137, 0.5489], ["Nb", 0.6623, 0.7419, 0.3073], ["O", 0.1555, 0.4075, 0.4577], ["O", 0.2558, 0.2404, 0.4615], ["O", 0.007, 0.7398, 0.2172], ["O", 0.4741, 0.548, 0.6482], ["Nb", 0.6164, 0.6455, 0.6911], ["O", 0.4413, 0.6478, 0.4398], ["O", 0.4888, 0.2884, 0.7854], ["O", 0.983, 0.0927, 0.2676], ["O", 0.1027, 0.1035, 0.3612], ["O", 0.0374, 0.4965, 0.5797], ["O", 0.7104, 0.2531, 0.8057], ["O", 0.8438, 0.5458, 0.3766], ["Si", 0.1933, 0.2148, 0.7014], ["Si", 0.8204, 0.0487, 0.2582], ["O", 0.2574, 0.0941, 0.5587], ["O", 0.4955, 0.6115, 0.272], ["Nb", 0.0439, 0.6063, 0.5278], ["O", 0.161, 0.9814, 0.2793], ["Nb", 0.8529, 0.769, 0.5867], ["Nb", 0.9565, 0.9252, 0.3954], ["O", 0.9048, 0.1731, 0.3948], ["O", 0.2402, 0.4007, 0.5849], ["O", 0.6024, 0.5613, 0.343], ["Nb", 0.0234, 0.7839, 0.2831], ["O", 0.8127, 0.1259, 0.209], ["O", 0.9151, 0.1778, 0.4959], ["O", 0.9251, 0.6687, 0.5493], ["O", 0.2409, 0.6101, 0.7688], ["O", 0.6698, 0.3388, 0.8967], ["O", 0.7858, 0.739, 0.4177], ["O", 0.2196, 0.3454, 0.2775], ["O", 0.7547, 0.0931, 0.3044], ["O", 0.7381, 0.2329, 0.441], ["O", 0.0041, 0.8382, 0.6301], ["O", 0.4445, 0.6948, 0.567], ["O", 0.9116, 0.2198, 0.5994], ["O", 0.2019, 0.8359, 0.7386], ["Nb", 0.7292, 0.1796, 0.6184], ["O", 0.1754, 0.5347, 0.6655], ["O", 0.3211, 0.2369, 0.665], ["O", 0.722, 0.8779, 0.2553], ["O", 0.9143, 0.7711, 0.7361], ["O", 0.8389, 0.736, 0.2969], ["O", 0.6479, 0.9606, 0.5335], ["O", 0.0956, 0.2603, 0.6721], ["O", 0.7916, 0.5372, 0.7997], ["O", 0.6155, 0.8093, 0.712], ["O", 0.932, 0.44, 0.7506], ["O", 0.5467, 0.0046, 0.3832], ["O", 0.4178, 0.8603, 0.2443], ["Si", 0.5648, 0.9153, 0.6917], ["O", 0.3705, 0.2627, 0.313], ["O", 0.4548, 0.3371, 0.5786], ["Nb", 0.3892, 0.4423, 0.3123], ["Nb", 0.4137, 0.4131, 0.7934], ["O", 0.018, 0.4618, 0.3897], ["O", 0.0283, 0.6522, 0.688], ["Nb", 0.3804, 0.1453, 0.6202], ["Nb", 0.6469, 0.3756, 0.83], ["O", 0.8067, 0.2782, 0.6757], ["O", 0.3961, 0.8117, 0.6836], ["O", 0.4306, 0.992, 0.576], ["Nb", 0.969, 0.3259, 0.4408], ["Nb", 0.1618, 0.1482, 0.2984], ["O", 0.1063, 0.0478, 0.7144], ["O", 0.6077, 0.0419, 0.7296], ["O", 0.9683, 0.9786, 0.4579], ["O", 0.7146, 0.4829, 0.4712], ["O", 0.4325, 0.8875, 0.4715], ["O", 0.7076, 0.5227, 0.6962], ["O", 0.7507, 0.7576, 0.645], ["Nb", 0.8058, 0.9916, 0.4966], ["Nb", 0.4384, 0.8607, 0.541], ["O", 0.4954, 0.209, 0.4912], ["Nb", 0.7797, 0.2133, 0.747], ["Nb", 0.3582, 0.2427, 0.5167], ["Nb", 0.7247, 0.0336, 0.3706], ["Nb", 0.6999, 0.5519, 0.4064], ["Nb", 0.3456, 0.4398, 0.4384], ["O", 0.6397, 0.9872, 0.6393], ["O", 0.6571, 0.6216, 0.5667], ["Nb", 0.4477, 0.8098, 0.4127], ["O", 0.0446, 0.8282, 0.3717], ["O", 0.5294, 0.5619, 0.7551], ["O", 0.2923, 0.4704, 0.8302], ["O", 0.3059, 0.458, 0.3687], ["Nb", 0.0929, 0.3779, 0.6204], ["O", 0.4946, 0.4175, 0.4176], ["O", 0.5683, 0.8064, 0.3513], ["O", 0.8954, 0.1605, 0.7631], ["O", 0.2322, 0.7354, 0.5347], ["O", 0.9263, 0.43, 0.4901], ["O", 0.7171, 0.2667, 0.5571], ["H", 0.0118, 0.679, 0.1926], ["H", 0.4205, 0.7739, 0.2443], ["H", 0.7196, 0.1041, 0.1996], ["H", 0.4275, 0.8866, 0.2783], ["H", 0.632, 0.3709, 0.9223], ["H", 0.3222, 0.5132, 0.8619], ["H", 0.2574, 0.5527, 0.7948], ["H", 0.9812, 0.4545, 0.7813]]}, "definitions": "The barrier for holes is the channel's valence edge less the insulator's, and that for electrons is the insulator's conduction edge less the channel's. By our own rule, the glass's valence edge passes over one filled level for every 20 anions, which in oxides usually puts it 0.2 to 0.7 eV under the highest, and with nitrogen can put it further. Its conduction edge passes over up to as many empty levels that are spread over fewer than ten atoms.", "run_times": ["r²SCAN and HSE06 on the channel in our DFT code, 2 runs (3 to 12 atoms): 8 to 30 s each on 16 vCPUs (AMD EPYC, Intel Xeon).", "melt, quench and vibrations of the glass with PET-MAD, 6 runs (100 atoms): 766 to 1,734 s each on 4 vCPUs (AMD EPYC, Intel Xeon).", "r²SCAN relaxation of the glass in our DFT code, 6 runs (100 atoms): 225 to 1,044 s each on 16 vCPUs (AMD EPYC, Intel Xeon).", "levels of the glass in our DFT code, once with HSE06 and twice with dielectric-dependent PBE0, 6 runs (100 atoms): 267 to 774 s each on 16 vCPUs (AMD EPYC, Intel Xeon).", "melt and quench of the film with PET-MAD, 16 runs (119 atoms): 1,344 to 2,400 s each on 4 vCPUs (AMD EPYC).", "relaxation of the sheet on the film with PET-MAD and D3, 16 runs (155 atoms): 226 to 376 s each on 4 vCPUs (AMD EPYC, Intel Xeon).", "r²SCAN+rVV10 relaxation of the stack in our DFT code, 16 runs (155 atoms): 56 to 129 s each on 16 vCPUs (AMD EPYC, Intel Xeon)."]}